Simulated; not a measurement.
{"formula": "Rb3InO3", "space_group": "C2/m", "property": "relaxed structure and formation energy", "method": {"name": "r²SCAN", "program": "dft", "known_error": "On oxides and halides in our tests, it missed measured formation enthalpies by 0.07 eV per atom and volumes by 1% on average. Its competing phases and elements may have used any of our builds. Put on one zero, their energies agreed within 0.13 meV per atom in nine of ten, but about one magnetic run in fifty ended in another state."}, "notes": ["A learned potential took the relaxation's first steps, and DFT finished it. No distortion of lower symmetry was looked for, except any that an order of spins or orbitals brings, so the crystal may be unstable against one.", "The hull is built from a list of measured and predicted phases of these elements, in the same method. Most of those were relaxed by a learned potential and then loosely by DFT, which in a few left the potential's cell as it was.", "A label such as Rb1 counts that element's sites, in the structure's order.", "The formation energy is relative to bcc Rb, tetragonal In and O₂ molecules.", "The relaxed crystal is itself among the listed phases, one from the Materials Project.", "The gap of an oxide of Zn, Cd, In or tetravalent Sn in r²SCAN is often half the real one."], "structure": {"cell": {"a": 7.634, "b": 11.87, "c": 6.969, "beta": 100.96}, "sites": [["Rb", "4g", 0, 0.1943, 0], ["Rb", "4h", 0, 0.2584, 0.5], ["Rb", "4i", 0.3675, 0, 0.1472], ["In", "4i", 0.1783, 0, 0.6475], ["O", "4i", 0.0974, 0, 0.338], ["O", "8j", 0.1969, 0.3584, 0.2298]], "relaxed_in": "r²SCAN", "before_relaxation": {"source": "a calculated one from the Materials Project", "space_group": "C2/m", "cell": {"a": 7.636, "b": 11.881, "c": 6.994, "beta": 100.91}, "sites": [["Rb", "4g", 0, 0.1948, 0], ["Rb", "4h", 0, 0.259, 0.5], ["Rb", "4i", 0.3686, 0, 0.148], ["In", "4i", 0.1773, 0, 0.6491], ["O", "4i", 0.0995, 0, 0.3396], ["O", "8j", 0.1982, 0.3582, 0.2289]]}}, "values": {"formation_energy_eV_per_atom": -1.518, "energy_above_hull_meV_per_atom": 8, "cohesive_energy_eV_per_atom": 3.4, "band_gap_eV": 2.47, "gap_is_direct": true, "least_direct_gap_eV": 2.47, "density_g_per_cm3": 4.49, "volume_Å3_per_atom": 22.14, "magnetic_order": "none", "dimensions_of_bonding": 3, "is_polar": false, "nearest_neighbours_Å": {"In–O": 2.04, "Rb–O": 2.66}, "neighbours": {"Rb1": "6 O (2 at 2.78, 2 at 3.12 and 2 at 3.28 Å, the nearest two 91° apart)", "Rb2": "6 O (2 at 2.88, 2 at 3.03 and 2 at 3.40 Å)", "Rb3": "5 O (1 at 2.66, 2 at 2.99 and 2 at 3.08 Å) [distorted RbO₅ square pyramid]", "In": "4 O (2 at 2.04 and 2 at 2.13 Å) [InO₄, with angles of 87, 111, 112 and 117°]", "O1": "2 In at 2.13 Å (93° apart) and 5 Rb (1 at 2.66, 2 at 3.28 and 2 at 3.40 Å)", "O2": "1 In at 2.04 Å and 6 Rb at 2.78 to 3.12 Å"}, "shortest_distances_of_other_pairs_Å": {"In–In": 3.08, "Rb–Rb": 3.14, "Rb–In": 3.43}, "lowest_mixture_of_other_formulas": [{"formula": "Rb8In2O7", "space_group": "P2_1/c", "share_of_atoms": 0.809, "formation_energy_eV_per_atom": -1.464, "structure_is_by_analogy": true}, {"formula": "RbInO2", "space_group": "R-3m", "share_of_atoms": 0.191, "formation_energy_eV_per_atom": -1.737, "structure_is_by_analogy": true}], "energy_above_that_mixture_meV_per_atom": -2}, "notes_on_the_results": {"notes": ["Through its 4 O, In shares an edge with 1 In. That count leaves out Rb.", "The crystal lies 8 meV per atom above another structure of this formula, one from the Materials Project in space group P2_1/c. That structure has a formation energy of −1.525 eV per atom and 22.3 Å³ per atom, and is listed with 28 atoms in its primitive cell. On its own mesh of k-points, that structure's gap is 2.5 eV in r²SCAN.", "No moments survive from a start with parallel spins.", "The band gap is direct, at Γ."]}, "run_times": {"relaxation_and_ground_state": ["The learned potential PET-MAD, first guess at the structure, which DFT may not use (14 atoms): 14 s on 4 vCPUs (AMD EPYC).", "r²SCAN single point, 2 runs (14 atoms): 32 s (30 k-points, spin-polarised) and 47 s (128 k-points) on 4 vCPUs (Intel Xeon).", "r²SCAN relaxation (14 atoms, 30 k-points, 4 steps): 4 s on 16 vCPUs (AMD EPYC).", "r²SCAN single point with band energies (14 atoms, 30 k-points, bands at 76 k-points): 18 s on 16 vCPUs (Intel Xeon).", "r²SCAN single point with band energies (14 atoms, 30 k-points, bands at 5 k-points): 18 s on 4 vCPUs (Intel Xeon).", "Together these used 13 vCPU-minutes."]}}